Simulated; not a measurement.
{"fragment": "SiH2", "formula": "SiH2", "covered_by": "F*, 16 in the cell, or 10.2 a nm²", "face": "IrSi(011)", "about": "Part of a network of reactions for the thermal atomic layer deposition of IrSi on itself. The slab was cut from the crystal at rev-vdW-DF2's lattice (a = 5.556, b = 3.295, c = 6.265 Å), and is 7.4 Å thick, with its lowest 50% of atoms held and Si outermost. In rev-vdW-DF2 it had the lowest surface energy, by only 1 to 3%, of 38 endings of 9 low-index faces that aren't polar, each in its smallest cell, at chemical potentials midway between those of the film's equilibria with its two neighbouring solids. In rev-vdW-DF2's tests of this slab with Cl, CO and an adatom, a finer k-mesh than the energies' moved an energy of adsorption by up to 0.03 eV (1.6%), and more held layers by 0.07 eV (4.1%), where the percentages are of those energies' mean size.", "method": "Plane-wave PAW DFT in our DFT code. rev-vdW-DF2 made the structures and vibrations, from starts that learned potentials proposed, and r²SCAN+rVV10, optB88-vdW and RPBE are single points on those structures. optB88-vdW is close kin to rev-vdW-DF2, so their agreement shows little. RPBE has no dispersion, so it binds large fragments too weakly, to the slab and to each other. A star marks what is adsorbed. Energies are electronic, with no zero-point energy unless they say so. PET-MAD ran with D3 dispersion. The slab is Ir48Si48, with its lowest 48 atoms held, in a cell of 1.57 nm² by 22.5 Å, with a dipole correction. Its k-mesh is 2×2 shifted for structures and 2×2 shifted for energies, which are extrapolated from a Gaussian smearing of 0.2 eV. Each energy had a search for lower electronic states. rev-vdW-DF2's also tested for a magnet, and the other methods have spin only where it found one. In a bond or a structure the slab's atoms are marked (s) and the layer's (l), and z is from the slab's highest atom under the layer alone. Atoms count as bonded within 1.22 times the sum of their covalent radii plus 0.1 Å, and hollows of different stacking aren't told apart. Wavenumbers are with the slab held still, so by the reduced mass the stretch of a bond to one of its atoms is too low, by up to about half where that atom is much the lighter. The layer is held still too, so the stretch of a heavy atom's bond to one of its light atoms can be several times too low. The layer's copies are spectators, and whatever the equation names is added to them. Every structure has that same count, which stay whole on the slab but are arranged anew, and its energy is taken against the layer alone, as its own search arranged it, which needn't be the lowest way. What is added can squeeze the spectators into the rest of a small cell, which can cost more than on a wide face at this coverage. Only a metal atom that is added, bare or in a complex, may bond to spectators, and not if one of its ligands is their like. Any other bond to one counts as another species, and so as another step. Whether such a layer would form, or last at a process's temperature, isn't tested here.", "the_layer_alone_in_rev-vdW-DF2": {"copies_by_their_bonds": {"F to 1 Si": 14, "F to 1 Ir and 1 Si": 2}, "it_rebuilds_the_face": "It moves atoms of the slab by up to about 1.5 Å."}, "known_errors": ["Against 9 binding energies of H, O and small molecules on Ru, Rh and Ir, derived from measurements, the mean absolute error was 0.33 eV (29% of the mean size) in rev-vdW-DF2, 0.49 (43%) in r²SCAN+rVV10, 0.33 (29%) in optB88-vdW and 0.29 (25%) in RPBE. In rev-vdW-DF2, all of them were too strong. RPBE's error is mostly that of NH₃ and two alkanes, which it binds too weakly or not at all. In rev-vdW-DF2, 7 differences between them of over 0.2 eV (0.61 on average) were 25% off, and 100% had the right sign. So rev-vdW-DF2 missed our pass mark (0.2 eV and 25%, with differences under 50% off and 85% right in sign). Trends between faces are barely tested. No measured case had a halogen, a precursor or a large ligand, or was on Mo or a compound.", "That check is of clean faces. Among spectators only two values were checked, water's binding among O on Ru and CO's barrier to burning among O on Rh (with 0.44 of a layer, against the measured 0.5), and the mean absolute error was 0.18 eV (20% of the mean size) in rev-vdW-DF2, 0.33 (37%) in r²SCAN+rVV10, 0.18 (21%) in optB88-vdW and 0.27 (30%) in RPBE. These are too few for a pass.", "A lower arrangement may exist. A fragment that is no step's reactant has seldom had such a start.", "Of 161 random states and tops on covered faces, a search twice as long from another seed found one lower by over 0.1 eV for 29 (18%), by 1.12 eV at most, and only a higher one for 25. It found one for 1 of the 2 that had none.", "In 14 random cases with no spin in the narrower cells, VASP's r²SCAN+rVV10 gave the saddles' heights over their two ends within 0.008 eV of this program's on average (1.0% of their mean size), and 0.04 eV at worst."], "search": "The learned potential PET-MAD relaxed 120 starts, and then 64 changes to the lowest. Some were set aside, as one of the slab's atoms left its site (29 starts); a spectator rose out of contact with the slab (18 starts); it bonded to a spectator (16 starts); it broke up (10 starts). Another learned potential relaxed the lowest again. DFT relaxed 2 of the proposed structures.", "reaction": "SiH4(g) → SiH2* + H2(g)", "its_energy_eV": {"covered": {"r²SCAN+rVV10": -1.89, "optB88-vdW": -1.46, "RPBE": -0.87, "signs": "agree"}}, "in_rev-vdW-DF2": {"bonded": "Si to 2 Ir", "bonds_to_the_slab_Å": {"Si1–Ir(s)": [2.38, 2.43]}, "own_bonds_Å": {"Si1–H2": 1.49, "Si1–H3": 1.49}, "bader_charge_e": 0.89, "bader_charges_e": {"Si1": 2.09, "H2": -0.59, "H3": -0.61}, "work_function_eV": {"the_layer_alone": 7.08, "with_it": 6.9}, "wavenumbers_cm-1": "146 246 348 511 557 690 931 2164 2193", "to_the_nearest_spectators_Å": ["H2–F(l) 3.04", "Si1–F(l) 3.04", "Si1–F(l) 3.07"], "structure_Å": "Si1 0.00 0.00 0.20; H2 -0.57 -0.84 1.29; H3 0.71 1.17 0.77; Ir(s) 0.85 -1.00 -1.78; Ir(s) -1.59 0.43 -1.60; F(l) -3.28 -2.20 1.58; F(l) -3.03 0.01 0.44; F(l) 2.99 -0.24 0.82"}, "notes": ["So that value says nothing of the layer's effect, and isn't given."], "notes_on_the_results": {"doubts": ["SiH2*, with the layer, moves an atom of the slab by about 1.93 Å, so it doesn't simply lie on the face as that was cut."]}, "run_times": ["a search for a fragment's layers with the learned potential PET-MAD (120 atoms): 2,787 s on 16 vCPUs (AMD EPYC).", "anneals by molecular dynamics, and relaxations with a learned potential, and not DFT (112 atoms): 114 s on one shared H100.", "relaxations with a learned potential, and not DFT, 2 runs (112 to 115 atoms): 1 to 2 s each on one shared H100.", "rev-vdW-DF2 relaxation of a slab in our DFT code, 7 runs (112 to 115 atoms): 107 to 294 s each on 16 vCPUs (AMD EPYC, Intel Xeon).", "rev-vdW-DF2 single point on a slab in our DFT code, with a search for lower electronic states, 5 runs (112 to 115 atoms): 37 to 443 s each on 16 vCPUs (AMD EPYC, Intel Xeon).", "a search for a fragment's poses with the learned potential PET-MAD (99 atoms): 176 s on 16 vCPUs (AMD EPYC).", "a search for a fragment's poses among spectators with the learned potential PET-MAD (115 atoms): 1,976 s on 16 vCPUs (Intel Xeon).", "r²SCAN+rVV10 single point on a slab in our DFT code, with a search for lower electronic states, 3 runs (112 to 115 atoms): 233 to 628 s each on 16 vCPUs (AMD EPYC, Intel Xeon).", "optB88-vdW single point on a slab in our DFT code, with a search for lower electronic states, 3 runs (112 to 115 atoms): 36 to 49 s each on 16 vCPUs (AMD EPYC, Intel Xeon).", "RPBE single point on a slab in our DFT code, with a search for lower electronic states, 3 runs (112 to 115 atoms): 28 to 47 s each on 16 vCPUs (AMD EPYC, Intel Xeon).", "rev-vdW-DF2 force constants of an adsorbate by finite differences in our DFT code (115 atoms): 345 s on 16 vCPUs (Intel Xeon)."]}